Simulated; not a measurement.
{"formula": "CsTlSO4", "space_group": "Cmcm", "property": "electric field gradients and quadrupole couplings", "method": {"name": "r²SCAN", "program": "dft", "known_error": "In our tests on 74 crystals, 83 quadrupole couplings of various elements lay typically 10% from the measured ones, and within 25% four times in five, though small ones can be far off."}, "notes": ["The gradients are for atoms at rest. Vzz is the tensor's principal value of largest size. A coupling is the size of eQVzz/h, for the isotope's tabulated quadrupole moment Q (Stone, IAEA, INDC(NDS)-0833, 2021). A site's number counts its element's sites in the structure's order.", "Spin–orbit coupling is left out, which can move the gradients at and beside Tl. In our tests it moved some heavy elements' by next to nothing, and Bi's in Bi₂Se₃ by over half.", "We haven't compared a gradient at Tl with measurement, so the known error doesn't cover it.", "The remaining notes are on the crystal's structure and ground state.", "The gap in r²SCAN is typically 20 to 30% too narrow, by our tests.", "With spin–orbit coupling a gap in r²SCAN is usually too narrow, so it needn't be nearer the real one than the gap without."], "structure": {"cell": {"a": 6.142, "b": 10.773, "c": 8.354}, "sites": [["Cs", "4c", 0, 0.3222, 0.25], ["Tl", "4a", 0, 0, 0], ["S", "4c", 0, 0.6648, 0.25], ["O", "8f", 0, 0.2557, 0.6054], ["O", "8g", 0.198, 0.5841, 0.25]], "relaxed_in": "r²SCAN", "starting_structure": "a calculated one from the Alexandria database"}, "values": {"sites": {"Cs": {"Vzz_1e21_V_per_m2": 4.39, "asymmetry": 0.5, "isotope": "133Cs", "quadrupole_coupling_size_MHz": 0.364, "highest_NQR_line_MHz": 0.076}, "Tl": {"Vzz_1e21_V_per_m2": -2.82, "asymmetry": 0.06}, "S": {"Vzz_1e21_V_per_m2": 0.64, "asymmetry": 0.76, "isotope": "33S", "quadrupole_coupling_size_MHz": 1.07, "highest_NQR_line_MHz": 0.586}, "O1": {"Vzz_1e21_V_per_m2": 13.4, "asymmetry": 0.02, "Vzz_axis": "towards a neighbouring S", "isotope": "17O", "quadrupole_coupling_size_MHz": 8.29, "highest_NQR_line_MHz": 2.49}, "O2": {"Vzz_1e21_V_per_m2": 13.6, "asymmetry": 0.08, "Vzz_axis": "towards a neighbouring S", "isotope": "17O", "quadrupole_coupling_size_MHz": 8.41, "highest_NQR_line_MHz": 2.52}}}, "ground_state": {"method": "r²SCAN", "program": "dft", "energy_above_hull_meV_per_atom": 33, "magnetic_order": "none"}, "notes_on_the_results": {"notes": ["By Löwdin's projections, O1's p orbital along the axis of Vzz holds 1.43 electrons, and the two across it 1.77 each on average; O2's p orbital along the axis of Vzz holds 1.43 electrons, and the two across it 1.77 each on average. These counts move charge from anions to cations, so they compare only between sites with like neighbours, and to about 0.03 electron. In our tests such counts followed large changes of a gradient, but not always those of about 10%."]}, "run_times": {"this_property": ["r²SCAN single point with electric field gradients (14 atoms, 144 k-points): 21 s on 4 vCPUs (Intel Xeon).", "r²SCAN single point (14 atoms, 144 k-points): 27 s on 4 vCPUs (Intel Xeon).", "Together these used 3.2 vCPU-minutes."]}}